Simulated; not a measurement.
{"formula": "Ca2Zn5Al", "space_group": "Cmcm", "property": "optical response and colour of a metal", "method": {"name": "r²SCAN", "program": "dft", "known_error": "In our tests on 21 metals, its reflectance near 633 nm missed the measured one by 4 percentage points in the median, but by 19 to 28 in copper, TiN and AuAl₂, and in an earlier test by 38 in VN."}, "notes": ["The spectrum is that of independent particles, without local fields or spin–orbit coupling. The free electrons' damping isn't calculated, but taken as 0.1 eV. The transitions between bands are smeared by 0.1 eV, and their lifetimes, which would smooth peaks and dips, are left out.", "A reflectance is a flat surface's at normal incidence, and the colour is that of its mirror reflection in daylight. They and ε are means over polarisations. The film is free-standing and has that mean ε, and the sunlight is AM1.5G. The sphere is far smaller than the wavelength, and a value for a range is a mean over photon energy.", "The lowest plasmon is taken as the first energy at which ε₁ rises through zero with an ε₂ under 2, or under 5 if that zero is sharp. The strongest peak of energy loss can lie far higher. Over 8 eV ε₁ often grazes zero, so the plasmon can be many eV wide, and another zero could have counted. Its energy hasn't been tested against measurement."], "values": {"unscreened_plasma_energy_of_free_electrons_eV": 4.22, "least_unscreened_plasma_energy_over_polarisations_eV": 3.33, "polarisation_of_plasmon_and_onset": "along a", "lowest_plasmon_eV": 12.07, "interband_onset_eV": null, "reflectance_percent": {"450 nm": 56, "550 nm": 67, "633 nm": 69, "650 nm": 70}, "permittivity_at_633_nm": {"ε1": -11, "ε2": 14}, "interband_ε2": {"0.5 eV": 102, "0.75 eV": 69, "1 eV": 48, "1.25 eV": 30, "1.5 eV": 20, "2 eV": 13, "3 eV": 8.3, "5 eV": 4.4}, "plasmonic_quality_−ε1/ε2_at_633_nm": 0.82, "colour_CIELAB": {"L*": 85, "a*": -1, "b*": 8, "C*": 9}, "sunlight_absorbed_by_an_opaque_piece_percent": 29, "daylight_through_a_10_nm_film_percent": 31, "width_of_hyperbolic_range_eV": 0.0, "absorption_of_a_small_sphere_in_water_um2_per_um3": {"400 to 700 nm": 23, "700 to 1350 nm": 3.6}, "mean_interband_ε2_from_800_to_2500_nm": 50}, "structure": {"cell": {"a": 4.382, "b": 15.987, "c": 9.033}, "sites": [["Ca", "4a", 0, 0, 0], ["Ca", "4c", 0, 0.2039, 0.25], ["Zn", "4c", 0, 0.3992, 0.25], ["Zn", "8f", 0, 0.1843, 0.6095], ["Zn", "8f", 0, 0.3475, 0.518], ["Al", "4c", 0, 0.5598, 0.25]], "relaxed_in": "r²SCAN", "starting_structure": "a calculated one from the Alexandria database"}, "ground_state": {"method": "r²SCAN", "program": "dft", "energy_above_hull_meV_per_atom": 52, "magnetic_order": "none"}, "notes_on_the_results": {"notes": ["The free electrons' plasma energy is 4.22 eV (4.9 along a, 3.3 along b and 4.3 along c). The plasmon is given for light polarised along a, where the crystal conducts best. With the transitions between bands, the lowest plasmon lies at 12.07 eV, where that polarisation's ε₁ rises through zero and ε₂, with the free electrons' part, is 0.46.", "For light polarised along a, the ε₂ of the transitions between bands is already over 1 at 0.3 eV, the lowest energy that is looked at, so no onset is given. A clear window, in which it stays under 1 just above the plasmon, is looked for only where the plasmon lies under 5 eV.", "At 633 nm, by axis, ε is −8.7 + 17i along a, −10 + 16i along b and −14 + 7.7i along c. Depending on the polarisation, it reflects 63% along a, 66% along b and 79% along c, a contrast of 16 points.", "The absorption of a small sphere of it in water has no strong, clear peak between 0.5 and 5 eV, but rises to 122 μm² per μm³ by 5 eV. The sphere's plasmon needs ε₁ near −3.5 and a small ε₂.", "From 3.08 eV to 3.15 eV, ε₁ is negative for one polarisation and positive for another. But to count as hyperbolic it has to be larger in size than ε₂ in both, and no such range is 0.05 eV wide. Within that stretch it comes nearest at 3.12 eV, where ε is −4.8 + 9.0i along a, −6.1 + 6.2i along b and 0.13 + 10i along c."]}, "run_times": {"this_property": ["r²SCAN single point with independent-particle optics (16 atoms, 240 k-points, 120-point k-mesh for the optics, 197 bands, k·p interpolation between the k-points): 59 s on 16 vCPUs (AMD EPYC)."]}}